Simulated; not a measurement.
{"formula": "MnOF", "space_group": "P4_12_12", "property": "magnetocrystalline anisotropy and orbital moments", "method": {"name": "r²SCAN with spin–orbit coupling, in the projected form, by second variation, without the spins' canting", "program": "dft", "known_error": "Our tests hardly cover such a crystal, and so don't give its error. r²SCAN has no unique form for spins that can tilt. On 60 random magnets with small cells, in the DFT code but with older PAW data and coarser k-meshes, the spin–orbit part in its multicollinear form, which we trust less, differed from the projected form's by a median of 21%, and had the other sign for 6."}, "notes": ["The anisotropy is for 0 K, and includes the dipolar energy. We haven't tested the orbital moments against measurements.", "The remaining notes are on the crystal's structure and ground state.", "In our tests on oxides, the gap in r²SCAN with a U missed measured ones by 0.5 eV on average, and was about as often too wide as too narrow.", "r²SCAN+U can choose the wrong magnetic order, or give one to a crystal that really has none."], "caution": "Some of these results are doubtful; see the notes after them.", "structure": {"cell": {"a": 4.566, "c": 6.199}, "sites": [["Mn", "4a", 0.029, 0.029, 0], ["O", "4a", 0.324, 0.324, 0], ["F", "4a", 0.727, 0.727, 0]], "relaxed_in": "r²SCAN+U (U = 1.7 eV on Mn)", "starting_structure": "a calculated one from the Alexandria database"}, "values": {"anisotropy_constant_MJ_per_m3": 0.019, "anisotropy_energy_meV_per_magnetic_atom": 0.0039, "easy_axis": "c", "direction_is_clear_of_the_known_error": false, "spin_magnetisation_T": 1.44, "orbital_moments_μB": {"spins along c": {"Mn": -0.009}, "spins along a": {"Mn": -0.01}}}, "ground_state": {"method": "r²SCAN+U", "program": "dft", "energy_above_hull_meV_per_atom": 17, "magnetic_order": "ferromagnetic"}, "notes_on_the_results": {"notes": ["These values may be far off, even in sign, since it is an insulator whose Mn has 4 of one spin's d orbitals, and none of the other's, over 80% full.", "Spin–orbit coupling is added to the collinear state by second variation. In r²SCAN the spin moments within atomic spheres are Mn 3.35, F 0.08 μB. This calculation leaves out the U, so its moments and gap differ from the ground state's. Without spin–orbit coupling, and on a rough k-mesh, the gap is about 0.4 eV.", "The easy axis comes out as c. Spins at right angles to it, along a, cost 0.0039 meV per magnetic atom more, so K = 0.0194 MJ/m³, to within about 0.0037 from the k-points and their smearing. K is less than semilocal functionals usually miss by in an insulator, so which direction is easier isn't settled.", "In meV per magnetic atom, the energy along a less that along c is made of −0.0214 from spin–orbit coupling in second variation and +0.0253 from the dipolar fields between the atoms (without a sample's shape). Half the change in each element's spin–orbit energy is Mn −0.0180, O −0.0020, F −0.0015. That splits what two elements cause together equally between them, and would add up to the first part if second order were exact.", "Orbital moments are means over a site's atoms, projected on orthogonalised (Löwdin) atomic orbitals, in second variation, and positive where parallel to the atom's spin.", "The anisotropy field 2|K|/M would be 0.0337 T and the hardness 0.11, but no field, magnetic hardness or energy product is given as a value, since K's sign isn't settled.", "The dipolar part is summed over the spin density of the run without spin–orbit coupling. It leaves out each atom's field on itself, taking an atom to be all the points that lie nearest to it. With touching spheres as the atoms, it would be +0.0217 meV per magnetic atom, in place of +0.0253.", "In its projected form, r²SCAN sees the spin density only along the direction that is being tested, so a tilt of the spins away from that direction has no exchange field. Symmetry lets the spins cant when they lie along some of these directions. The projected form leaves out the energy of that canting, which can exceed the whole anisotropy, and reverse its sign. Second variation in the multicollinear form, which includes canting but can also give an ion a false anisotropy, above all one of spin ½, would make the whole energy along a less that along c +0.0108 meV per magnetic atom, in place of +0.0039.", "The finest k-mesh has 864 points, with a smearing of 0.05 eV. The directions are compared by their free energies at that smearing. The PAW data and the cutoff, of 627 eV, are the defaults of the DFT code.", "The remaining notes are on the crystal's structure and ground state.", "The gap depends on the magnetic order: on the k-points of the final runs in r²SCAN+U, an order with opposed spins at +11.0 meV per Mn has a gap about 0.5 eV wider than the given order's."]}, "run_times": {"this_property": ["r²SCAN single point (12 atoms, 108 k-points, spin-polarised): 36 s on 4 vCPUs (Intel Xeon).", "NumPy and SciPy, dipolar sum over the spin density: 14 s on 4 vCPUs (Intel Xeon).", "r²SCAN single point with force-theorem magnetic anisotropy, continued from the converged state, 2 runs (12 atoms, 108 k-points, 864-point k-mesh for the non-self-consistent bands, spin-polarised): 4.0 to 6.4 min each on 4 vCPUs (Intel Xeon).", "Together these used 45 vCPU-minutes."]}}